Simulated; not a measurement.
{"formula": "MgV2O6", "space_group": "Pbcn", "property": "lattice thermal conductivity", "of": {"temperature_K": 300}, "method": {"name": "the phonons' Boltzmann equation with three-phonon, four-phonon and isotope scattering, and wave-like tunnelling between branches, on forces from r²SCAN", "program": "The DFT code, phono3py 4.13 and FourPhonon 1.3, with our own scripts for the force constants", "known_error": "In our test of r²SCAN near 300 K on 44 crystals that are bonded in three dimensions, it lay typically 13% above single crystals' measured values and 50% above polycrystals', and one in ten was off by a factor of 2."}, "notes": ["The crystal is taken as perfectly ordered, and any mixing of its elements on one kind of site, as in a solid solution, would usually lower the conductivity, and greatly if their masses differ widely.", "The conductivity is a mean over directions, for the perfect lattice as it is at 0 K, whether or not that survives to this temperature.", "The force constants were fitted to the forces in 40 randomly displaced supercells, with Born charges found by perturbation theory with r²SCAN.", "The strongest bonds set the cubic forces' share, which says little of a loosely held atom.", "The carriers' medians are weighted by the heat that each mode carries, and that of the free path needn't be the product of the other two. These medians follow whichever modes still carry the heat, so more scattering can raise them.", "Branches are counted from the lowest at each wavevector.", "The phonons' mesh has 147 wavevectors, and a listed mode's share of the heat is that of all its equivalent wavevectors together. The modes nearest Γ also stand for the longer waves that the mesh misses, so their shares, and those of the lowest frequencies, depend on the mesh.", "Tunnelling between branches is in the conductivity, and is left out of the shares of the heat and of the medians.", "The grains' walls are taken to scatter every phonon. The values by axis within one grain have the bulk crystal's tunnelling.", "An element's sites are numbered in the order in which the structure lists them.", "Wavevectors q are in the reciprocal axes of the conventional cell.", "The remaining notes are on the crystal's structure and ground state.", "A real form can lie above another if it is made at high pressure or temperature. DFT can also misrank two forms, as r²SCAN puts rutile above anatase, and hcp Co above bcc.", "In our tests on thirteen oxides of pentavalent V, the gap in r²SCAN was from 13% narrower than the measured one to 30% wider, and more often wider."], "caution": "The crystal's structure or ground state is in some doubt; see the notes after the results.", "values": {"conductivity_W_per_m_K": 5.1, "conductivity_by_axis_W_per_m_K": {"a": 4.4, "b": 3.7, "c": 7.1}, "isotopically_pure_conductivity_W_per_m_K": 5.1, "conductivity_in_100_nm_grains_W_per_m_K": 4.1, "conductivity_by_axis_within_one_100_nm_grain_W_per_m_K": {"a": 3.2, "b": 3.0, "c": 5.9}, "frequency_below_which_heat_is_carried_in_100_nm_grains_cm-1": {"50%": 103, "90%": 299}, "percent_of_heat_by_the_lowest_three_branches_in_100_nm_grains": 48, "lattice_thermal_diffusivity_mm2_per_s": 1.7, "isochoric_heat_capacity_MJ_per_m3_K": 2.94, "heat_carriers": {"median_free_path_nm": 18, "median_speed_km_per_s": 3.8, "median_lifetime_ps": 4.2, "percent_of_heat_capacity_that_carries_half_the_heat": 0.86}, "frequency_below_which_heat_is_carried_cm-1": {"50%": 87, "90%": 263}, "percent_of_heat_by_frequency_cm-1": {"0 to 50": 16, "50 to 100": 42, "100 to 150": 19, "150 to 200": 7, "200 to 250": 5, "250 to 300": 3, "300 to 350": 3, "over 350": 5}, "percent_of_heat_by_branch": {"1": 20, "2": 22, "3": 12, "4": 11, "5": 7, "6": 2, "7 to 108": 25}, "modes_that_carry_the_most_heat": [{"branch": 4, "at": "q = (1/3, 0, 0)", "equivalent_wavevectors": 2, "frequency_cm-1": 64, "speed_km_per_s": 7.6, "lifetime_ps": 14, "percent_of_heat": 5.4}, {"branch": 1, "at": "q = (1/3, 1/7, 0)", "equivalent_wavevectors": 4, "frequency_cm-1": 48, "speed_km_per_s": 4.0, "lifetime_ps": 27, "percent_of_heat": 4.9}, {"branch": 2, "at": "q = (1/3, 0, 1/7)", "equivalent_wavevectors": 4, "frequency_cm-1": 55, "speed_km_per_s": 4.3, "lifetime_ps": 20, "percent_of_heat": 4.6}, {"branch": 3, "at": "q = (0, 0, 1/7)", "equivalent_wavevectors": 2, "frequency_cm-1": 80, "speed_km_per_s": 8.0, "lifetime_ps": 7.3, "percent_of_heat": 3.6}, {"branch": 3, "at": "q = (0, 1/7, 0)", "equivalent_wavevectors": 2, "frequency_cm-1": 61, "speed_km_per_s": 6.9, "lifetime_ps": 9.4, "percent_of_heat": 2.9}, {"branch": 2, "at": "q = (1/3, 1/7, 1/7)", "equivalent_wavevectors": 8, "frequency_cm-1": 65, "speed_km_per_s": 3.6, "lifetime_ps": 8.9, "percent_of_heat": 2.5}, {"branch": 2, "at": "q = (1/3, 0, 0)", "equivalent_wavevectors": 2, "frequency_cm-1": 41, "speed_km_per_s": 4.8, "lifetime_ps": 16, "percent_of_heat": 2.5}, {"branch": 5, "at": "q = (1/3, 0, 1/7)", "equivalent_wavevectors": 4, "frequency_cm-1": 103, "speed_km_per_s": 6.8, "lifetime_ps": 4.2, "percent_of_heat": 2.4}], "heat_capacity_weighted_anharmonic_linewidth_percent_of_frequency": 2.1, "cubic_forces_at_classical_thermal_displacements_percent_of_harmonic": 15, "four_phonon_percent_of_heat_carrying_phonons_scattering": 5, "tunnelling_percent_of_conductivity": 17}, "structure": {"cell": {"a": 13.548, "b": 5.57, "c": 4.8}, "sites": [["Mg", "4c", 0, 0.1825, 0.25], ["V", "8d", 0.1624, 0.3154, 0.7452], ["O", "8d", 0.0837, 0.1219, 0.6022], ["O", "8d", 0.0986, 0.401, 0.0476], ["O", "8d", 0.2464, 0.3617, 0.4021]], "relaxed_in": "r²SCAN", "starting_structure": "a calculated one from the Materials Project"}, "ground_state": {"method": "r²SCAN", "program": "dft", "energy_above_hull_meV_per_atom": 21, "magnetic_order": "none"}, "notes_on_the_results": {"notes": ["The conductivity would be 4% higher without four-phonon scattering, and unchanged in the relaxation-time approximation.", "Our own correction for the longest sound waves, which phono3py's mesh samples poorly, gives 14% of the conductivity.", "Tunnelling isn't calculated again for the mean values without four-phonon scattering, with one isotope of each element and in grains, but is held at 0.85 W/(m K).", "By the fitted force constants, the lowest optical mode at Γ is 80 cm⁻¹, with 42% of its kinetic energy on O (23% on O1 and 16% on O2), 40% on V and 17% on Mg; and the lowest mode of the waves that double the cell, at q = (1/2, 0, 0), is 40 cm⁻¹, moving the atoms mostly along b, with 46% of its kinetic energy on V, 43% on O (15% on O1 and 14% on O2) and 11% on Mg. Under 40 cm⁻¹ the fit can be off by tens of cm⁻¹, and can hide a weak instability.", "A separate calculation of its harmonic spectrum, by frozen waves, found no imaginary mode at its own wavevectors.", "The remaining notes are on the crystal's structure and ground state.", "The crystal lies 21 meV per atom above another structure of this formula, one built by analogy with a form of NiV₂O₆, in space group C2/c.", "Another structure of this formula, a measured one (COD 1522587) in space group C2/m, lies 8 meV per atom below the crystal."]}, "run_times": {"this_property": ["Drawing of randomly displaced supercells: 3 s on 4 vCPUs (Intel Xeon).", "r²SCAN single point, 44 runs: from 13 s (144 atoms, 2 k-points) to 81 s (180 atoms, 2×2×2 k-mesh) on 16 vCPUs (AMD EPYC), summing to 18 min.", "r²SCAN DFPT permittivity and Born charges with their ground state (36 atoms, 40 k-points, further k-points of its own for the field's response): 96 s on 16 vCPUs (Intel Xeon).", "phono3py and FourPhonon, phonon Boltzmann transport with three-phonon scattering and randomly sampled four-phonon processes, after a fit of force constants to given forces (36 atoms, 147 three-phonon q-points): 8.2 min on 16 vCPUs (Intel Xeon).", "Together these used 7.5 vCPU-hours."]}}